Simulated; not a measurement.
{"material": "amorphous Si₅₆Al₄₄ oxide", "nominal_atomic_percent": {"Al": 15.83, "O": 64.03, "Si": 20.14}, "how_its_cells_were_made": "The learned potential PET-MAD-S 1.6 cooled 6 melts of about 101 atoms (starting temperature 3900 to 4300 K) at 86 to 95 K/ps, with its pressure corrected to DFT's, to 45% of their starting temperature, and then to 300 K in a few ps. VASP, in r²SCAN+rVV10 without spin, then relaxed each glass's atoms and volume at 0 K. Springs kept the hot anions from pairing. So fast a quench leaves more disorder than a real glass has, and the composition may really crystallise or unmix.", "cell": "Number 4 of 6. One cell's values scatter about the glass's.", "atoms_in_the_cell": {"Al": 16, "O": 64, "Si": 20}, "structure": {"method": "A learned potential's quench, last relaxed in r²SCAN+rVV10 by our DFT code.", "cubic_cell_side_angstrom": 11.017, "positions_angstrom": {"Al": [[7.53, 5.88, 8.57], [1.87, 8.34, 10.34], [1.0, 10.86, 5.01], [1.38, 9.82, 1.94], [2.04, 0.9, 0.55], [4.53, 10.6, 2.11], [3.58, 7.8, 1.29], [7.71, 6.21, 5.71], [10.34, 0.77, 1.11], [4.31, 9.08, 4.34], [7.06, 7.47, 10.77], [6.12, 0.72, 4.5], [5.59, 4.54, 10.16], [0.9, 5.98, 8.05], [1.7, 4.77, 5.73], [10.45, 2.62, 4.07]], "O": [[2.1, 6.17, 4.84], [9.72, 1.33, 10.6], [1.39, 7.55, 7.04], [9.13, 10.54, 1.61], [0.86, 2.02, 1.21], [0.7, 10.01, 6.49], [1.85, 8.3, 1.14], [9.97, 2.96, 7.43], [2.68, 8.72, 4.85], [2.33, 5.03, 7.45], [5.35, 8.4, 5.56], [1.15, 4.43, 0.38], [1.37, 1.78, 7.47], [2.86, 10.85, 1.71], [10.75, 5.17, 9.13], [2.86, 3.6, 2.04], [6.37, 2.87, 7.36], [4.39, 8.79, 2.49], [3.25, 1.65, 10.64], [9.52, 3.76, 5.02], [5.14, 4.19, 0.76], [5.35, 0.65, 1.03], [0.11, 7.94, 4.87], [10.14, 7.92, 2.54], [4.78, 10.85, 9.63], [2.52, 0.63, 5.3], [10.33, 6.05, 0.67], [10.83, 1.33, 5.44], [4.78, 4.58, 3.36], [3.65, 6.14, 1.55], [7.52, 0.63, 3.59], [0.75, 10.28, 3.43], [5.55, 2.56, 4.92], [8.29, 7.39, 9.37], [0.11, 5.2, 6.51], [7.32, 4.15, 9.32], [8.04, 7.28, 1.13], [8.69, 10.03, 9.5], [6.25, 6.19, 9.94], [8.59, 5.29, 7.07], [1.42, 6.68, 9.85], [7.85, 1.37, 8.82], [10.19, 8.39, 10.87], [0.7, 10.71, 0.56], [6.73, 6.82, 7.14], [10.33, 8.38, 8.16], [10.17, 0.5, 8.06], [9.9, 1.36, 2.95], [3.71, 8.46, 10.52], [1.56, 9.37, 9.0], [6.8, 5.01, 4.92], [2.02, 3.16, 5.35], [3.88, 2.09, 7.03], [0.38, 3.71, 3.05], [4.45, 4.61, 6.03], [5.36, 8.81, 8.27], [9.23, 9.8, 4.19], [5.7, 2.34, 9.92], [4.54, 4.56, 8.78], [5.97, 0.5, 6.22], [4.87, 10.74, 3.84], [8.62, 7.29, 4.76], [6.14, 8.91, 10.84], [4.13, 6.81, 7.35]], "Si": [[1.61, 7.61, 5.3], [4.77, 1.14, 10.61], [8.91, 11.01, 3.12], [9.73, 8.24, 4.1], [0.35, 5.55, 10.58], [0.75, 9.0, 7.68], [5.42, 4.26, 4.77], [9.4, 8.6, 9.46], [10.82, 1.61, 7.1], [5.38, 7.78, 7.04], [1.27, 3.52, 1.73], [5.39, 1.95, 6.52], [9.63, 7.45, 1.11], [4.1, 4.64, 1.89], [2.46, 1.9, 6.26], [5.0, 9.26, 9.78], [6.92, 2.63, 8.86], [9.77, 4.27, 6.51], [3.96, 5.21, 7.47], [9.15, 0.57, 9.33]]}}, "density": {"method": "The volume that VASP's r²SCAN+rVV10 gave after the learned potential's quench.", "known_error": "It was 4% from the measured density (root mean square) in 45 oxide glasses and dense films.", "g_per_cm3": 2.51}, "thermal_conductivity": {"method": "Calculated by the harmonic theory of Allen and Feldman, in r²SCAN+rVV10 without spin, by our plane-wave PAW DFT code. That relaxed the cell's atoms again at its volume, to 0.003 eV/Å, and found its force constants by perturbation theory, at 500 eV and Γ. They were interpolated to 4×4×4 wavevectors, with the long-ranged forces of the Born charges. A mode's diffusivity sums its couplings to the others by the heat flux, and we gave that sum's delta function a Gaussian's standard deviation of 1.5 meV, which is four spacings of the lower half of the modes. The modes have Bose–Einstein statistics, and the structure is frozen at every temperature. Anharmonicity, the long free paths of sound waves, any electrons' heat and a film's interfaces are left out.", "known_error": "It usually reads low, and it failed its check on films. For about 55 bulk oxide glasses at room temperature, it gave a median 0.8 of the measured value, and 0.65 to 1.1 for eight in ten. About a quarter of those were measured as diffusivities, which we multiplied by our own heat capacities. For 19 oxide and nitride films the median was 0.8 too, but that range was 0.5 to 1.6, and it predicted the changes between one laboratory's films no better than assuming none. In–Zn and In–Ga–Zn oxides read 0.45 to 0.75, and no oxide of Hf or Zr could be checked. Other temperatures are nearly unchecked, and the cold values can be much lower still, as Si₃N₄'s was at 100 K.", "at_300_k_w_per_m_k": 0.975, "along_x_y_and_z_at_300_k_w_per_m_k": [0.955, 0.918, 1.05], "by_temperature_w_per_m_k": {"100 K": 0.459, "150 K": 0.654, "200 K": 0.795, "250 K": 0.897, "300 K": 0.975, "400 K": 1.08, "500 K": 1.14, "600 K": 1.19}}, "dielectric_response": {"method": "Perturbation theory in r²SCAN+rVV10 by our DFT code, on a shifted 2×2×2 mesh, with the ions' part from the harmonic modes at Γ. One soft mode can dominate that part in a cell.", "known_error": "These weren't themselves checked against measurements. In 356 oxide cells both constants were a median 2% above those of a method in VASP, whose static constant erred by about 25% against measured oxides. That one was 1.6 to 1.8 times too high for five of nine films with much La or Zr, and only 0.4 to 0.6 of the four highest measured constants, those of Nb₂O₅, SrTa₂O₆, LaLuO₃ and a bismuth borate.", "electronic_dielectric_constant": 2.36, "static_dielectric_constant": 4.95, "mean_born_charges_e": {"Al": 2.67, "O": -1.67, "Si": 3.19}}, "run_times": ["r²SCAN+rVV10 relaxation, perturbation theory with a field and Allen–Feldman sums in our DFT code (100 atoms): 367 s on 16 vCPUs (AMD EPYC)."]}